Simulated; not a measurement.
{"formula": "Mg2Pd6BAs", "space_group": "P-1", "property": "Bader charges", "method": {"name": "r²SCAN, with Bader's analysis of the density", "program": "our DFT code", "known_error": "In our tests on over 100 crystals, our DFT code's and VASP's mean charges of an element differed by 0.01 e in the median, and by about 0.3 e at most, in perchlorates, where our DFT code's match a calculation with all the electrons."}, "notes": ["Sites are numbered by element in the order of the structure's list, and are given only where an element's atoms differ by 0.05 e or more.", "A Bader charge is not an oxidation state: in a salt it's usually smaller, and in an alloy it also counts how the atoms share the space.", "Our own script averages the atoms' charges, and gives any maximum of the density on a bond between two like atoms of a non-metal or metalloid to those atoms.", "Electrons between the atoms, as in an electride, count as an atom's unless the density has a maximum there."], "structure": {"cell": {"a": 5.448, "b": 5.68, "c": 5.883, "alpha": 73.18, "beta": 73.31, "gamma": 65.95}, "sites": [["Mg", "2i", 0.2013, 0.312, 0.2822], ["Pd", "2i", 0.1346, 0.8527, 0.321], ["Pd", "2i", 0.2762, 0.6657, 0.8755], ["Pd", "2i", 0.3092, 0.1672, 0.828], ["B", "1a", 0, 0, 0], ["As", "1h", 0.5, 0.5, 0.5]], "relaxed_in": "r²SCAN", "starting_structure": "a calculated one from the Alexandria database"}, "values": {"mean_charges_e": {"Mg": 1.6, "Pd": -0.54, "B": 0.27, "As": -0.24}, "charges_of_unlike_sites_e": {"Pd1": -0.63, "Pd2": -0.55, "Pd3": -0.44}, "mean_basin_volumes_Å3": {"Mg": 6.2, "Pd": 20.0, "B": 6.0, "As": 17.9}}, "ground_state": {"method": "r²SCAN", "program": "our DFT code", "energy_above_hull_meV_per_atom": 96, "magnetic_order": "none"}, "run_times": {"this_property": ["Our DFT code, r²SCAN single point with Bader charges (10 atoms, 560 k-points): 34 s on 16 vCPUs (Intel Xeon)."]}}